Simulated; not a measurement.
{"formula": "Cs2ZnGe3S8", "space_group": "P2_1/c", "property": "relaxed structure and ground state", "method": {"name": "rVV10", "program": "VASP 6.6.1", "in_general": "The crystal is relaxed with density functional theory in VASP, a plane-wave PAW code, using rVV10, a nonlocal van der Waals functional, with spin. DFT starts from a learned potential's guess (PET-MAD or PET-OMat) where that lies near the starting structure, and from the starting structure too where the guess goes far. A few collinear magnetic orders are tried wherever a moment survives, and the relaxation keeps the starting symmetry unless such an order lowers it. All this is at 0 K, for perfectly ordered crystals, without zero-point energy, spin–orbit coupling or a Hubbard U. VASP gives the energies, forces and stresses, and our own optimiser moves the atoms and the cell, with the stress corrected for the finite cutoff."}, "caution": "Some of these results are doubtful; see the notes after them.", "values": {"volume_Å3_per_atom": 27.43, "density_g_per_cm3": 3.48, "formation_energy_eV_per_atom": -0.761, "band_gap_eV": 1.75, "least_direct_gap_eV": 1.8, "magnetic_order": "none"}, "structure": {"cell": {"a": 7.315, "b": 17.191, "c": 14.906, "beta": 124.97}, "sites": [["Cs", "4e", 0.1622, 0.0565, 0.3866], ["Cs", "4e", 0.2073, 0.6532, 0.4377], ["Zn", "4e", 0.2037, 0.1476, 0.7397], ["Ge", "4e", 0.3034, 0.6486, 0.7687], ["Ge", "4e", 0.4624, 0.0204, 0.191], ["Ge", "4e", 0.47, 0.6825, 0.2038], ["S", "4e", 0.1904, 0.6462, 0.8786], ["S", "4e", 0.1495, 0.5451, 0.6449], ["S", "4e", 0.1508, 0.747, 0.1483], ["S", "4e", 0.3292, 0.0352, 0.8538], ["S", "4e", 0.3202, 0.2348, 0.3425], ["S", "4e", 0.3491, 0.1424, 0.1164], ["S", "4e", 0.3513, 0.5599, 0.1287], ["S", "4e", 0.3268, 0.1512, 0.6247]], "relaxed_in": "rVV10", "starting_structure": "a calculated one from the Open Quantum Materials Database", "before_relaxation": {"space_group": "P2_1/c", "cell": {"a": 7.311, "b": 17.079, "c": 14.728, "beta": 116.02}, "sites": [["Cs", "4e", 0.1329, 0.0613, 0.3893], ["Cs", "4e", 0.2206, 0.6509, 0.4546], ["Zn", "4e", 0.2406, 0.1464, 0.743], ["Ge", "4e", 0.2767, 0.6491, 0.7772], ["Ge", "4e", 0.4628, 0.0204, 0.2021], ["Ge", "4e", 0.4766, 0.6847, 0.2061], ["S", "4e", 0.1095, 0.6475, 0.8701], ["S", "4e", 0.1696, 0.5441, 0.6673], ["S", "4e", 0.1764, 0.7418, 0.175], ["S", "4e", 0.3317, 0.0344, 0.8494], ["S", "4e", 0.3411, 0.2457, 0.3546], ["S", "4e", 0.3617, 0.1408, 0.1315], ["S", "4e", 0.3883, 0.5632, 0.1346], ["S", "4e", 0.3928, 0.149, 0.6312]]}}, "notes_on_the_results": {"notes": ["Relaxed Cs₂ZnGe₃S₈: space group P2_1/c, 56 atoms in the primitive cell, 27.43 Å³ per atom, 3.48 g/cm³", "Neighbours: Cs1 has 10 S at 3.43 to 4.25 Å, 1 Zn at 4.15 Å and 3 Ge (1 at 4.23, 1 at 4.24 and 1 at 4.32 Å) [2 more S at 4.99 to 5.13 Å]. Cs2 has 10 S at 3.54 to 4.03 Å [1 more S at 4.40 Å]. Zn has 4 S (1 at 2.35, 1 at 2.36 and 2 at 2.38 Å) [ZnS₄ tetrahedron, angles 106 to 113°]. Ge1, Ge2 and Ge3 have 4 S at 2.20 to 2.34 Å [GeS₄ tetrahedron, angles 96 to 117°]. S1 has 1 Ge at 2.22 Å, 1 Zn at 2.36 Å (Ge–S–Zn 105°) and 3 Cs (1 at 3.50, 1 at 3.54 and 1 at 4.25 Å). S2 and S7 have 2 Ge at 2.28 to 2.34 Å (84 to 101° apart) and 3 Cs at 3.63 to 4.03 Å. S3 and S6 have 2 Ge at 2.27 to 2.32 Å (84 to 99° apart) and 2 Cs at 3.67 to 3.86 Å. S4 and S5 have 1 Ge at 2.20 Å, 1 Zn at 2.38 Å (Ge–S–Zn 101 to 102°) and 3 Cs at 3.47 to 3.98 Å. S8 has 1 Ge at 2.22 Å, 1 Zn at 2.35 Å (Ge–S–Zn 107°) and 1 Cs at 3.43 Å. The shortest Ge–Ge distance is 3.09 Å and Zn–Ge 3.53 Å.", "DFT ends in this structure from a learned potential's guess. From the starting structure it ends in a similar one, which isn't clearly lower.", "Formation energy: −0.761 eV per atom, from bcc Cs (space group Im-3m), hcp Zn (space group P6_3/mmc), Ge (space group Fd-3m) and orthorhombic S₈ (space group Fddd).", "Magnetism: no moments survive from a start with parallel spins.", "Band gap (rVV10): 1.75 eV, indirect, from a point near k = (0.43, 0.03, −0.61) to Γ. The least direct gap is 1.80 eV, at Γ. Here k is in the reciprocal axes of the conventional cell."]}, "run_times": {"this_calculation": ["The learned potential PET-MAD, first guess at the structure, which DFT may not use (56 atoms): 15 s on 4 vCPUs (Intel Xeon).", "VASP, rVV10 single point, 4 runs (56 atoms): from 7.3 min (4 k-points, spin-polarised, light settings) to 27 min (20 k-points) on 32 vCPUs, summing to 64 min.", "The learned potential PET-OMat, finite-difference Hessian to precondition DFT's relaxation, 5 runs (56 atoms): 15 to 33 s each on 4 vCPUs, summing to 1.9 min.", "VASP, rVV10 relaxation, 5 runs (56 atoms): from 21 min (4 k-points, 4 steps) to 2.1 h (4 k-points, 3 steps) on 32 vCPUs, summing to 5.0 h.", "VASP, rVV10 single point with band energies (56 atoms, 8 k-points, bands at 77 k-points): 90 min on 32 vCPUs (Intel Xeon).", "Together these used 244 vCPU-hours."]}}